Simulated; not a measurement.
{"formula": "Sr2GeO4", "space_group": "Fddd", "property": "surface energy and band edges", "of": {"face": "(0 1 0)", "termination": "2 O, with Sr at 0.44 Å beneath it as cut"}, "method": {"name": "r²SCAN on a slab", "program": "dft"}, "notes": ["The cut breaks 18.6 Sr–O (2.56 to 2.57 Å) bonds per nm², for the two new faces together.", "The slab is bare and stoichiometric. A learned potential (PET-OMat) chose its cut and starting positions, from which r²SCAN relaxed it.", "The remaining notes are on the crystal's structure and ground state.", "The gap in r²SCAN is typically 20 to 30% too narrow, by our tests."], "caution": "Some of these results are doubtful; see the notes after them.", "structure": {"origin_choice": 2, "cell": {"a": 6.574, "b": 10.463, "c": 13.05}, "sites": [["Sr", "16f", 0.125, 0.439, 0.125], ["Ge", "8a", 0.125, 0.125, 0.125], ["O", "32h", 0.0327, 0.2689, 0.4441]], "relaxed_in": "r²SCAN", "starting_structure": "a calculated one from the Alexandria database", "slab": {"atoms": 28, "thickness_A": 10.5, "surface_cell": {"a": 6.57, "b": 7.31, "gamma": 116.7}}}, "values": {"surface_energy_J_per_m2": null, "ionisation_energy_eV": null, "electron_affinity_eV": null}, "ground_state": {"method": "r²SCAN", "program": "dft", "energy_above_hull_meV_per_atom": 22, "magnetic_order": "none"}, "notes_on_the_results": {"notes": ["More than 3.5 Å below the face, neighbouring atoms move 0.9 Å against each other as the slab relaxes, so it may no longer be a piece of this crystal. So its figures are unreliable, and none is given as a value.", "The remaining notes are on the crystal's structure and ground state.", "The crystal lies 22 meV per atom above another structure of this formula, one from the Materials Project in space group Pna2_1."], "on_the_method": {"known_error": "None applies, since it gives no value."}}, "run_times": {"this_property": ["The learned potential PET-OMat, first guess at the structure, which DFT may not use (14 atoms): 6 s on 4 vCPUs (Intel Xeon).", "The learned potential PET-OMat, screening and relaxations of candidate slabs, 3 runs (at most 128 atoms): from 58 s (1 face) to 12 min (13 faces) on 16 vCPUs (AMD EPYC), summing to 16 min.", "r²SCAN relaxation in a fixed cell, 5 runs (9 k-points, cell with vacuum): from 14 s (28 atoms, 5 steps) to 24 s (28 atoms, 10 steps) on 16 vCPUs (AMD EPYC), summing to 93 s.", "r²SCAN single point, 4 runs (cell with vacuum): from 12 s (28 atoms, 12 k-points) to 20 s (42 atoms, 16 k-points) on 16 vCPUs (AMD EPYC), summing to 64 s.", "r²SCAN single point, 6 runs: from 9 s (14 atoms, 60 k-points) to 30 s (28 atoms, 16 k-points, cell with vacuum) on 4 vCPUs (AMD EPYC), summing to 91 s.", "r²SCAN single point with band energies, 2 runs (42 atoms, bands at 20 k-points, cell with vacuum): 35 s (12 k-points) and 36 s (16 k-points) on 16 vCPUs (AMD EPYC).", "r²SCAN single point with band energies, 2 runs (14 atoms, bands at 1 k-point): 7 s (3×3×3 k-mesh) and 8 s (32 k-points) on 4 vCPUs (AMD EPYC).", "HSE06 single point with band energies (14 atoms, 3×3×3 k-mesh, bands at 2 k-points): 11 s on 16 vCPUs (AMD EPYC).", "HSE06 single point, 2 runs (28 atoms, 4 k-points, cell with vacuum): 20 to 22 s each on 16 vCPUs (AMD EPYC).", "Together these used 5.5 vCPU-hours.", "These runs were for 3 cuts of its faces together."]}}